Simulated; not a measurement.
{"material": "amorphous B₆₃Al₃₇ oxynitride with 24% N", "nominal_atomic_percent": {"Al": 15.82, "B": 26.93, "N": 13.74, "O": 43.51}, "how_its_cells_were_made": "The learned potential PET-MAD-S 1.6 cooled 6 melts of about 102 atoms (starting temperature 3200 to 3700 K) at 89 to 100 K/ps, with its pressure corrected to DFT's, to 45% of their starting temperature, and then to 300 K in a few ps. VASP, in r²SCAN+rVV10 without spin, then relaxed each glass's atoms and volume at 0 K. Springs kept the hot anions from pairing. So fast a quench leaves more disorder than a real glass has, and the composition may really crystallise or unmix.", "caution": "Some of these results are doubtful; see the notes after them.", "cell": "Number 6 of 6. One cell's values scatter about the glass's.", "atoms_in_the_cell": {"Al": 16, "B": 28, "N": 14, "O": 45}, "structure": {"method": "A learned potential's quench, last relaxed in r²SCAN+rVV10 by our DFT code.", "cubic_cell_side_angstrom": 10.643, "positions_angstrom": {"Al": [[1.91, 0.57, 1.52], [2.91, 3.16, 1.95], [9.62, 8.46, 0.56], [9.33, 6.79, 2.72], [6.46, 2.32, 2.43], [3.67, 6.01, 2.3], [5.06, 9.63, 9.15], [7.73, 10.5, 2.48], [7.47, 1.46, 5.02], [9.68, 9.88, 9.05], [2.0, 9.12, 9.46], [7.63, 7.37, 8.88], [3.41, 8.99, 7.17], [5.53, 9.62, 4.75], [3.78, 4.86, 10.03], [3.99, 6.09, 5.83]], "B": [[4.4, 8.47, 2.0], [9.21, 9.93, 5.87], [4.75, 7.4, 9.34], [1.0, 2.62, 3.3], [6.57, 7.1, 6.36], [0.81, 5.15, 2.92], [2.92, 1.19, 10.07], [1.21, 7.54, 2.93], [7.99, 4.61, 8.59], [6.63, 6.59, 3.08], [8.57, 3.29, 1.01], [5.51, 0.7, 6.96], [9.05, 3.08, 7.02], [0.61, 9.7, 7.22], [9.33, 1.9, 2.81], [8.79, 5.59, 0.07], [6.65, 2.91, 7.51], [10.0, 1.07, 0.53], [0.85, 3.08, 6.65], [4.51, 2.35, 8.68], [7.64, 8.44, 4.51], [2.15, 4.69, 7.85], [5.61, 10.43, 0.86], [3.31, 7.79, 4.25], [3.7, 10.03, 3.45], [9.98, 1.69, 5.16], [4.81, 2.94, 4.05], [2.91, 3.72, 5.77]], "N": [[1.47, 3.91, 2.92], [9.93, 9.73, 7.2], [7.74, 7.19, 3.57], [8.0, 1.53, 3.22], [2.93, 4.86, 6.62], [10.37, 2.08, 3.8], [3.66, 8.35, 8.98], [4.36, 8.66, 3.49], [8.11, 5.72, 9.5], [9.43, 2.14, 1.34], [10.19, 2.61, 6.31], [5.53, 1.98, 7.64], [9.09, 0.59, 5.38], [1.85, 9.68, 7.63]], "O": [[5.64, 6.0, 2.6], [8.8, 8.77, 5.24], [5.63, 6.13, 6.31], [3.53, 7.92, 5.8], [0.01, 8.0, 2.45], [8.6, 9.48, 1.49], [0.27, 0.28, 1.17], [3.98, 3.57, 4.9], [7.04, 9.6, 3.8], [4.58, 2.82, 2.69], [10.19, 5.42, 3.32], [0.34, 8.84, 10.0], [5.54, 0.22, 10.23], [3.6, 6.35, 4.1], [7.73, 2.6, 6.61], [3.48, 1.42, 8.86], [1.91, 2.78, 5.79], [1.96, 8.16, 3.88], [6.13, 0.6, 1.84], [9.08, 6.72, 0.9], [3.5, 4.68, 1.14], [1.98, 1.74, 2.88], [5.99, 8.12, 9.11], [4.85, 6.2, 9.81], [6.09, 2.58, 4.33], [7.25, 3.39, 1.31], [2.73, 2.01, 0.51], [6.43, 8.21, 5.48], [4.8, 10.22, 7.44], [8.57, 8.65, 9.61], [1.64, 6.25, 2.49], [2.41, 5.26, 9.04], [9.62, 0.76, 9.87], [4.09, 0.1, 4.54], [9.09, 4.02, 8.0], [9.25, 4.39, 0.53], [1.09, 3.79, 7.78], [4.54, 3.44, 9.41], [6.78, 4.01, 8.28], [3.11, 10.24, 2.28], [6.27, 0.38, 5.87], [7.62, 7.11, 7.18], [5.29, 9.13, 1.15], [3.63, 7.52, 1.45], [2.48, 10.56, 10.38]]}}, "density": {"method": "The volume that VASP's r²SCAN+rVV10 gave after the learned potential's quench.", "known_error": "It was 4% from the measured density (root mean square) in 45 oxide glasses and dense films.", "g_per_cm3": 2.27}, "thermal_conductivity": {"method": "Calculated by the harmonic theory of Allen and Feldman, in r²SCAN+rVV10 without spin, by our plane-wave PAW DFT code. That relaxed the cell's atoms again at its volume, to 0.003 eV/Å, and found its force constants by perturbation theory, at 500 eV and Γ. They were interpolated to 4×4×4 wavevectors, with the long-ranged forces of the Born charges. A mode's diffusivity sums its couplings to the others by the heat flux, and we gave that sum's delta function a Gaussian's standard deviation of 1.8 meV, which is four spacings of the lower half of the modes. The modes have Bose–Einstein statistics, and the structure is frozen at every temperature. Anharmonicity, the long free paths of sound waves, any electrons' heat and a film's interfaces are left out.", "known_error": "It usually reads low, and it failed its check on films. For about 55 bulk oxide glasses at room temperature, it gave a median 0.8 of the measured value, and 0.65 to 1.1 for eight in ten. About a quarter of those were measured as diffusivities, which we multiplied by our own heat capacities. For 19 oxide and nitride films the median was 0.8 too, but that range was 0.5 to 1.6, and it predicted the changes between one laboratory's films no better than assuming none. In–Zn and In–Ga–Zn oxides read 0.45 to 0.75, and no oxide of Hf or Zr could be checked. Other temperatures are nearly unchecked, and the cold values can be much lower still, as Si₃N₄'s was at 100 K.", "at_300_k_w_per_m_k": 0.856, "along_x_y_and_z_at_300_k_w_per_m_k": [0.936, 0.799, 0.834], "by_temperature_w_per_m_k": {"100 K": 0.375, "150 K": 0.548, "200 K": 0.679, "250 K": 0.779, "300 K": 0.856, "400 K": 0.966, "500 K": 1.04, "600 K": 1.09}}, "dielectric_response": {"method": "Perturbation theory in r²SCAN+rVV10 by our DFT code, on a shifted 2×2×2 mesh, with the ions' part from the harmonic modes at Γ. One soft mode can dominate that part in a cell.", "known_error": "These weren't themselves checked against measurements. In 356 oxide cells both constants were a median 2% above those of a method in VASP, whose static constant erred by about 25% against measured oxides. That one was 1.6 to 1.8 times too high for five of nine films with much La or Zr, and only 0.4 to 0.6 of the four highest measured constants, those of Nb₂O₅, SrTa₂O₆, LaLuO₃ and a bismuth borate.", "electronic_dielectric_constant": 2.61, "static_dielectric_constant": 5.4, "mean_born_charges_e": {"Al": 2.76, "B": 2.1, "N": -1.94, "O": -1.69}}, "notes_on_the_results": {"caution": ["In this cell, as last relaxed in r²SCAN+rVV10 by our DFT code, boron has only two neighbours within 2 Å at 2 of 28 sites. The learned potential's fast quench often leaves such atoms, which a real glass needn't have. In r²SCAN+rVV10, cells with them typically have a harmonic mode at 1,800 to 2,100 cm⁻¹, which cells without them lack."]}, "run_times": ["r²SCAN+rVV10 relaxation, perturbation theory with a field and Allen–Feldman sums in our DFT code (103 atoms): 388 s on 16 vCPUs (AMD EPYC)."]}